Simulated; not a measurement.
{"formula": "Cu2MgSiSe2S2", "space_group": "Fmm2", "property": "relaxed structure and formation energy", "method": {"name": "r²SCAN", "program": "dft", "known_error": "On compounds other than oxides and halides in our tests, it missed measured formation enthalpies by 0.06 eV per atom and volumes by 1.6% on average. Its competing phases and elements may have used one too. Put on one zero, their energies agreed within 0.13 meV per atom in nine of ten, but about one magnetic run in fifty ended in another state."}, "notes": ["A learned potential took the relaxation's first steps, and DFT finished it. No distortion of lower symmetry was looked for, except any that an order of spins or orbitals brings, so the crystal may be unstable against one.", "The hull is built from a list of measured and predicted phases of these elements, in the same method. Most of those were relaxed by a learned potential and then loosely by DFT, which in a few left the potential's cell as it was.", "In our tests the cohesive energies of 22 transition metals missed by 0.4 eV per atom on average, and a compound carries its elements' errors in proportion.", "The formation energy is relative to fcc Cu, hcp Mg, diamond Si, trigonal Se and orthorhombic S₈.", "Our list of phases has no other structure of this formula, so none was compared.", "r²SCAN puts Cu's and Ag's filled d levels too high, so such a compound's gap is typically 0.6 to 1.1 eV too narrow, and can close."], "structure": {"cell": {"a": 7.811, "b": 7.832, "c": 10.548}, "sites": [["Cu", "8b", 0.25, 0.25, 0], ["Mg", "4a", 0, 0, 0.2234], ["Si", "4a", 0, 0, 0.7328], ["Se", "8c", 0, 0.2318, 0.864], ["S", "8d", 0.2214, 0, 0.6101]], "relaxed_in": "r²SCAN", "before_relaxation": {"source": "a calculated one from the Open Quantum Materials Database", "space_group": "Fmm2", "cell": {"a": 7.828, "b": 7.895, "c": 10.644}, "sites": [["Cu", "8b", 0.25, 0.25, 0], ["Mg", "4a", 0, 0, 0.2243], ["Si", "4a", 0, 0, 0.7312], ["Se", "8c", 0, 0.2315, 0.863], ["S", "8d", 0.2224, 0, 0.609]]}}, "values": {"formation_energy_eV_per_atom": -0.736, "energy_above_hull_meV_per_atom": 25, "cohesive_energy_eV_per_atom": 3.88, "band_gap_eV": 1.67, "gap_is_direct": true, "least_direct_gap_eV": 1.67, "density_g_per_cm3": 4.13, "volume_Å3_per_atom": 20.17, "magnetic_order": "none", "dimensions_of_bonding": 3, "is_polar": true, "nearest_neighbours_Å": {"Si–S": 2.16, "Si–Se": 2.28, "Cu–S": 2.29, "Mg–S": 2.48}, "neighbours": {"Cu": "2 S at 2.29 Å and 2 Se at 2.43 Å [CuS₂Se₂ tetrahedron, angles 106 to 119°]", "Mg": "2 S at 2.48 Å and 2 Se at 2.57 Å [MgS₂Se₂ tetrahedron, angles 106 to 122°]", "Si": "2 S at 2.16 Å and 2 Se at 2.28 Å [SiS₂Se₂ tetrahedron]", "Se": "1 Si at 2.28 Å, 2 Cu at 2.43 Å and 1 Mg at 2.57 Å", "S": "1 Si at 2.16 Å, 2 Cu at 2.29 Å and 1 Mg at 2.48 Å"}, "shortest_distances_of_other_pairs_Å": {"Cu–Mg": 3.63, "Cu–Si": 3.7, "Cu–Cu": 3.91, "Mg–Si": 3.91}, "lowest_mixture_of_other_formulas": [{"formula": "Cu3SiSe4", "space_group": "I-42m", "share_of_atoms": 0.5, "formation_energy_eV_per_atom": -0.36, "structure_is_from": "OQMD"}, {"formula": "Mg2SiS4", "space_group": "Pnma", "share_of_atoms": 0.438, "formation_energy_eV_per_atom": -1.327, "structure_is_from": "the Materials Project"}, {"formula": "Cu", "share_of_atoms": 0.062}], "energy_above_that_mixture_meV_per_atom": 25}, "notes_on_the_results": {"notes": ["Through its 2 Se and 2 S, Cu shares corners with 4 Cu (Cu–Se/S–Cu 107 to 118°), 4 Mg and 4 Si. Through its 2 Se and 2 S, Mg shares corners with 8 Cu and 4 Si. Through its 2 Se and 2 S, Si shares corners with 8 Cu and 4 Mg.", "No moments survive from a start with parallel spins.", "The band gap is direct, at Γ."]}, "run_times": {"relaxation_and_ground_state": ["The learned potential PET-MAD, first guess at the structure, which DFT may not use (8 atoms): 11 s on 4 vCPUs (Intel Xeon).", "r²SCAN single point, 2 runs (8 atoms): 11 s (4×4×4 k-mesh, spin-polarised) and 15 s (245 k-points) on 4 vCPUs (AMD EPYC).", "r²SCAN relaxation (8 atoms, 4×4×4 k-mesh, 6 steps): 12 s on 4 vCPUs (AMD EPYC).", "r²SCAN single point with band energies, 2 runs (8 atoms, 4×4×4 k-mesh): 8 s (bands at 10 k-points) and 18 s (bands at 88 k-points) on 4 vCPUs (AMD EPYC).", "Together these used 5.0 vCPU-minutes."]}}